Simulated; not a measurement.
{"formula": "LiGd4AuO8", "space_group": "Cmmm", "property": "electric field gradients and quadrupole couplings", "method": {"name": "r²SCAN", "program": "dft", "known_error": "These runs use the DFT code's usual PAW data, as the ground state did."}, "notes": ["The gradients are for atoms at rest. Vzz is the tensor's principal value of largest size. A coupling is the size of eQVzz/h, for the isotope's tabulated quadrupole moment Q (Stone, IAEA, INDC(NDS)-0833, 2021). A site's number counts its element's sites in the structure's order.", "Spin–orbit coupling is left out, which can move the gradients at and beside Gd and Au. In our tests it moved some heavy elements' by next to nothing, and Bi's in Bi₂Se₃ by over half.", "The gradient at Gd1 and Gd2 is less sure than the known error says: in our tests on three metals, Gd's was 0.4 to 1.6 times the measured one.", "The gradients are those of the magnetic state, whose order, uneven filling of the orbitals or slight distortion can give a site a gradient or an asymmetry that the structure's symmetry forbids. Where it makes a site's atoms differ, the largest is given. An NQR line leaves out the hyperfine field of that order, which would split it.", "The remaining notes are on the crystal's structure and ground state.", "The gap in r²SCAN is typically 20 to 30% too narrow, by our tests.", "r²SCAN can choose the wrong magnetic order, or give one to a crystal that really has none."], "values": {"sites": {"Li": {"Vzz_1e21_V_per_m2": 0.34, "asymmetry": 0.0, "isotope": "7Li", "quadrupole_coupling_size_MHz": 0.326, "highest_NQR_line_MHz": 0.163}, "Gd1": {"Vzz_1e21_V_per_m2": 5.89, "asymmetry": 0.31, "isotope": "155Gd", "quadrupole_coupling_size_MHz": 181, "highest_NQR_line_MHz": 91.9}, "Gd2": {"Vzz_1e21_V_per_m2": 6.14, "asymmetry": 0.3, "isotope": "155Gd", "quadrupole_coupling_size_MHz": 189, "highest_NQR_line_MHz": 95.7}, "Au": {"Vzz_1e21_V_per_m2": 27.2, "asymmetry": 0.0, "Vzz_axis": "along b", "isotope": "197Au", "quadrupole_coupling_size_MHz": 360, "highest_NQR_line_MHz": 180}, "O1": {"Vzz_1e21_V_per_m2": 0.27, "asymmetry": 0.03, "isotope": "17O", "quadrupole_coupling_size_MHz": 0.167, "highest_NQR_line_MHz": 0.05}, "O2": {"Vzz_1e21_V_per_m2": 12.5, "asymmetry": 0.06, "isotope": "17O", "quadrupole_coupling_size_MHz": 7.74, "highest_NQR_line_MHz": 2.32}}}, "structure": {"cell": {"a": 5.569, "b": 11.803, "c": 5.569}, "sites": [["Li", "2a", 0, 0, 0], ["Gd", "4i", 0, 0.3492, 0], ["Gd", "4j", 0, 0.1512, 0.5], ["Au", "2c", 0.5, 0, 0.5], ["O", "8m", 0.25, 0.25, 0.2496], ["O", "8o", 0.2479, 0, 0.2479]], "relaxed_in": "r²SCAN", "starting_structure": "a guess, made by putting other elements into another crystal's structure, and relaxing or resizing it with learned potentials"}, "ground_state": {"method": "r²SCAN", "program": "dft", "energy_above_hull_meV_per_atom": 15, "magnetic_order": "antiferromagnetic"}, "notes_on_the_results": {"notes": ["By Löwdin's projections in the DFT code, Au's d orbitals hold 8.99 electrons, and dxy + dx²−y² − (dxz + dyz)/2 − dz² is −0.62, with z along the axis of Vzz. These counts move charge from anions to cations, so they compare only between sites with like neighbours, and to about 0.03 electron. A positive imbalance makes Vzz more positive, but uneven p orbitals, which aren't counted, often outweigh it.", "The gradient at Au is less sure than the known error says. Those of linear gold(I) were 11 to 38% too small, and those of square-planar gold(III) up to 1.9 mm/s off, most of all where the measured one is near zero."]}, "run_times": {"this_property": ["r²SCAN single point with electric field gradients (14 atoms, 200 k-points, spin-polarised): 90 s on 4 vCPUs (Intel Xeon).", "r²SCAN single point (14 atoms, 200 k-points, spin-polarised): 59 s on 16 vCPUs (Intel Xeon).", "Together these used 22 vCPU-minutes."]}}